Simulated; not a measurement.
{"formula": "Cs4Mg3H10", "space_group": "Cmce", "property": "Bader charges", "method": {"name": "r²SCAN, with Bader's analysis of the density", "program": "our DFT code", "known_error": "In our tests on over 100 crystals, our DFT code's and VASP's mean charges of an element differed by 0.01 e in the median, and by about 0.3 e at most, in perchlorates, where our DFT code's match a calculation with all the electrons."}, "notes": ["A Bader charge is not an oxidation state: in a salt it's usually smaller, and in an alloy it also counts how the atoms share the space.", "Our own script averages the atoms' charges, and gives any maximum of the density on a bond between two like atoms of a non-metal or metalloid to those atoms.", "The remaining notes are on the crystal's structure and ground state.", "The measured crystal that matches it was made under high pressure, and may be only metastable at normal pressure.", "The gap in r²SCAN is typically 20 to 30% too narrow, by our tests."], "structure": {"cell": {"a": 6.236, "b": 14.729, "c": 13.708}, "sites": [["Cs", "8f", 0, 0.0464, 0.3609], ["Cs", "8f", 0, 0.2459, 0.1056], ["Mg", "4a", 0, 0, 0], ["Mg", "8f", 0, 0.1168, 0.8441], ["H", "8e", 0.25, 0.3918, 0.25], ["H", "8f", 0, 0.0235, 0.1416], ["H", "8f", 0, 0.2553, 0.3535], ["H", "16g", 0.2056, 0.0945, 0.9603]], "relaxed_in": "r²SCAN", "starting_structure": "a measured one, of the deuterated compound, from the Crystallography Open Database"}, "values": {"mean_charges_e": {"Cs": 0.78, "Mg": 1.65, "H": -0.81}, "mean_basin_volumes_Å3": {"Cs": 37.5, "Mg": 6.0, "H": 14.6}}, "ground_state": {"method": "r²SCAN", "program": "our DFT code", "energy_above_hull_meV_per_atom": 0, "magnetic_order": "none"}, "run_times": {"this_property": ["Our DFT code, r²SCAN single point with Bader charges (34 atoms, 80 k-points): 13 s on 16 vCPUs (AMD EPYC)."]}}